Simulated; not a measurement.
{"formula": "HfTaMo14", "space_group": "Cmmm", "property": "relaxed structure and formation energy", "method": {"name": "r²SCAN", "program": "dft", "known_error": "On alloys and other crystals with few anions or none in our tests, it missed measured formation enthalpies by 0.05 eV per atom and volumes by 1.5% on average. Its competing phases and elements may have used any of our builds. Put on one zero, their energies agreed within 0.13 meV per atom in nine of ten, but about one magnetic run in fifty ended in another state."}, "notes": ["A learned potential took the relaxation's first steps, and DFT finished it. No distortion of lower symmetry was looked for, except any that an order of spins or orbitals brings, so the crystal may be unstable against one.", "The values with spin–orbit coupling rest on a further run, with no atom moved. All the others leave it out.", "The hull is built from a list of measured and predicted phases of these elements, in the same method. Most of those were relaxed by a learned potential and then loosely by DFT, which in a few left the potential's cell as it was.", "In our tests the cohesive energies of 22 transition metals missed by 0.4 eV per atom on average, and a compound carries its elements' errors in proportion.", "The states at the Fermi level are averaged over about 0.1 eV.", "A label such as Mo1 counts that element's sites, in the structure's order.", "The formation energy is relative to hcp Hf, bcc Ta and bcc Mo.", "Our list of phases has no other structure of this formula, so none was compared."], "structure": {"cell": {"a": 6.346, "b": 8.987, "c": 8.989}, "sites": [["Hf", "2a", 0, 0, 0], ["Ta", "2b", 0.5, 0, 0], ["Mo", "2c", 0.5, 0, 0.5], ["Mo", "2d", 0, 0, 0.5], ["Mo", "4e", 0.25, 0.25, 0], ["Mo", "4f", 0.25, 0.25, 0.5], ["Mo", "8n", 0, 0.2502, 0.2521], ["Mo", "8o", 0.2516, 0, 0.2581]], "relaxed_in": "r²SCAN", "before_relaxation": {"source": "a calculated one from the Alexandria database", "space_group": "Cmmm", "cell": {"a": 6.368, "b": 9.023, "c": 9.026}, "sites": [["Hf", "2a", 0, 0, 0], ["Ta", "2b", 0.5, 0, 0], ["Mo", "2c", 0.5, 0, 0.5], ["Mo", "2d", 0, 0, 0.5], ["Mo", "4e", 0.25, 0.25, 0], ["Mo", "4f", 0.25, 0.25, 0.5], ["Mo", "8n", 0, 0.2502, 0.252], ["Mo", "8o", 0.2515, 0, 0.2575]]}}, "values": {"formation_energy_eV_per_atom": -0.05, "energy_above_hull_meV_per_atom": 18, "cohesive_energy_eV_per_atom": 5.87, "band_gap_eV": 0.0, "states_at_fermi_level_per_eV_per_atom": 0.5, "unenhanced_sommerfeld_coefficient_mJ_per_K2_per_mol_of_atoms": 1.17, "density_g_per_cm3": 11.03, "volume_Å3_per_atom": 16.02, "magnetic_order": "none", "formation_energy_with_spin_orbit_eV_per_atom": -0.052, "band_gap_with_spin_orbit_eV": 0.0, "states_at_fermi_level_with_spin_orbit_per_eV_per_atom": 0.49, "dimensions_of_bonding": 3, "is_polar": false, "nearest_neighbours_Å": {"Mo–Mo": 2.69, "Hf–Mo": 2.75, "Ta–Mo": 2.75}, "neighbours": {"Hf": "12 Mo (4 at 2.75, 4 at 2.82 and 4 at 3.19 Å) and 2 Ta at 3.17 Å", "Ta": "12 Mo (4 at 2.75, 4 at 2.81 and 4 at 3.19 Å) and 2 Hf at 3.17 Å", "Mo1, Mo2 and Mo4": "14 Mo (8 at 2.69 to 2.75 and 6 at 3.13 to 3.17 Å)", "Mo3": "2 Hf at 2.75 Å, 2 Ta at 2.75 Å and 10 Mo (4 at 2.77, 2 at 3.17 and 4 at 3.23 Å)", "Mo5": "12 Mo (8 at 2.74 to 2.77 and 4 at 3.16 to 3.17 Å), 1 Ta at 3.19 Å and 1 Hf at 3.19 Å", "Mo6": "12 Mo (6 at 2.69 to 2.76 and 6 at 3.13 to 3.23 Å), 1 Ta at 2.81 Å and 1 Hf at 2.82 Å"}, "lowest_mixture_of_other_formulas": [{"formula": "TaMo15", "space_group": "Pm-3m", "share_of_atoms": 0.679, "formation_energy_eV_per_atom": -0.037, "structure_is_by_analogy": true}, {"formula": "HfMo2", "space_group": "Fd-3m", "share_of_atoms": 0.188, "formation_energy_eV_per_atom": -0.166, "structure_is_from": "the Materials Project"}, {"formula": "Ta3Mo17", "space_group": "C2/m", "share_of_atoms": 0.134, "formation_energy_eV_per_atom": -0.086, "structure_is_from": "our own calculations"}], "energy_above_that_mixture_meV_per_atom": 18}, "notes_on_the_results": {"notes": ["The relaxed crystal is itself among the listed phases, one from Alexandria.", "No lower state came from starting with parallel spins."]}, "run_times": {"relaxation_and_ground_state": ["The learned potential PET-MAD, first guess at the structure, which DFT may not use (16 atoms): 22 s on 4 vCPUs (AMD EPYC).", "r²SCAN single point, 2 runs (16 atoms): 20 s (144 k-points, light settings) and 22 s (32 k-points, spin-polarised) on 4 vCPUs (Intel Xeon).", "r²SCAN single point, 3 runs (16 atoms): from 9 s to 23 s (both of those: 144 k-points, spin-polarised, light settings) on 16 vCPUs, summing to 47 s.", "r²SCAN relaxation, 2 runs (16 atoms, 6 steps): 20 s (144 k-points) and 99 s (864 k-points) on 16 vCPUs (Intel Xeon).", "r²SCAN single point with band energies (16 atoms, 180 k-points, bands at 154 k-points): 33 s on 16 vCPUs (Intel Xeon).", "r²SCAN single point with density of states (16 atoms, 108 k-points, 864-point k-mesh for the density of states): 15 s on 16 vCPUs (AMD EPYC).", "r²SCAN+SOC single point with density of states (16 atoms, 108 k-points, 864-point k-mesh for the density of states): 40 s on 16 vCPUs (AMD EPYC).", "Together these used 72 vCPU-minutes."]}}